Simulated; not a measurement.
{"formula": "NaMnVS3", "space_group": "P-1", "property": "effective masses", "method": {"name": "r²SCAN without spin–orbit coupling or phonons, as the bare bands' conductivity masses, averaged over each edge's carriers at 300 K", "program": "The DFT code and BoltzTraP2 26.3.1", "known_error": "Our tests don't cover masses that fail their checks, or that are from a gap under 0.1 eV."}, "notes": ["Carrier masses, by BoltzTraP2 on the DFT code's bands in r²SCAN without spin–orbit coupling, whose gap is 0.07 eV. They are averaged over the carriers in all of a band edge's valleys at 300 K, with one relaxation time. The figures in these notes are only a guide, and aren't given as values.", "Values are capped at 50 mₑ. A heavier mass is only rough, and the interpolation's noise can make it far too light.", "The remaining notes are on the crystal's structure and ground state.", "r²SCAN can choose the wrong magnetic order, or give one to a crystal that really has none."], "caution": "Some of these results are doubtful; see the notes after them.", "structure": {"cell": {"a": 3.646, "b": 6.824, "c": 9.518, "alpha": 87.11, "beta": 88.7, "gamma": 74.61}, "sites": [["Na", "2i", 0.2456, 0.5044, 0.2633], ["Mn", "2i", 0.4731, 0.055, 0.7487], ["V", "1a", 0, 0, 0], ["V", "1b", 0, 0, 0.5], ["S", "2i", 0.079, 0.8413, 0.7547], ["S", "2i", 0.3637, 0.248, 0.5459], ["S", "2i", 0.392, 0.248, 0.9388]], "relaxed_in": "r²SCAN", "starting_structure": "a calculated one from the Open Quantum Materials Database"}, "values": {"electron_mass_mₑ": null, "hole_mass_mₑ": null}, "ground_state": {"method": "r²SCAN", "program": "dft", "energy_above_hull_meV_per_atom": 86, "magnetic_order": "antiferromagnetic"}, "notes_on_the_results": {"notes": ["Electrons: 0.22 mₑ at 14° from [101], 5.90 at 35° from [10−1] and 170 normal to the ac plane, with a harmonic mean of 0.64. Their density-of-states mass, with all bands and valleys, is 2.97 mₑ. At the edge's own wavevector, the next band of its spin lies 0.40 eV higher. Among the states within 0.1 eV of the edge, that vertical distance falls to about 0.29 eV.", "Holes: 0.11 mₑ at 8° from [101], 0.58 at 30° from a and 130 normal to the ac plane, with a harmonic mean of 0.27. Their density-of-states mass, with all bands and valleys, is 1.08 mₑ. At the edge's own wavevector, the next band of its spin lies 0.63 eV lower. Among the states within 0.1 eV of the edge, that vertical distance falls to about 0.47 eV.", "The magnetic cell is twice as large as the crystal's primitive cell. That folds the bands, so the next band can be the same one, brought from another wavevector.", "With a gap under 0.1 eV the masses are unsure, since a slight error in the levels could close it, or change a light mass greatly.", "A check of the slopes at some points suggests that the interpolation makes the electrons about 9% too heavy.", "The remaining notes are on the crystal's structure and ground state.", "The crystal's relaxation began in space group Cmcm with 12 atoms in the primitive cell, and didn't keep that symmetry.", "Against the structure on which the magnetic orders were first compared, the lowest one's relaxation strains the crystal by up to 3.2% and shifts atoms by up to 0.14 Å.", "Calculated moments can open a gap as narrow as this crystal's in one that is really a metal, as r²SCAN's do in TaSe₂, though a real gap may also be wider."]}, "run_times": {"this_property": ["r²SCAN single point with band energies, 6 runs (24 atoms, 240 k-points, spin-polarised): from 2.0 min (bands at 61 k-points) to 7.2 min (bands at 269 k-points) on 16 vCPUs (Intel Xeon), summing to 23 min.", "BoltzTraP2, band interpolation and Boltzmann transport (24 atoms, 10 bands, 597 irreducible k-points): 43 s on 4 vCPUs (Intel Xeon).", "Together these used 6.1 vCPU-hours."]}}